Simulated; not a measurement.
{"formula": "CuAlTeSe", "space_group": "I2_12_12_1", "property": "orbital make-up of the electronic states", "method": {"name": "r²SCAN, with Löwdin's projections of the states", "program": "our DFT code", "known_error": "In our tests on 61 crystals, our DFT code and VASP agreed within 0.05 eV on a centre and 1 point on a share nine times in ten, but another choice of orbitals often changes a share by 10 to 60% of itself, and typically moves a centre by 0.1 eV, or by 0.3 for an early metal's d and 0.7 for a metal's p."}, "notes": ["Our DFT code projects the states on free atoms' orbitals, made orthogonal by Löwdin's method, and our own script averages over energy, so counts and shares are approximate.", "A shell's centre is the mean energy of the middle 80% of its filled states, over all its element's atoms, and its marks are the means around their 10% and 90% points. Its count includes its share of the bonds, so a formally empty shell has one too.", "Energies are from the valence-band top, and states are counted down to −12 eV, or −17 for Al 3p, Te 5s, Te 5p and Se 4p. A shell may have gaps between its marks, so its centre is a mean and needn't be a level. Weight in a distant band can pull a mark far out, and the centre too.", "The shares of the highest filled and the lowest empty state are means over any states that are degenerate with them. Those within 0.3 eV can differ, since a flatter band nearby can outweigh that state.", "These states are calculated without spin–orbit coupling, which would split Se 4p and Te 5p.", "The remaining notes are on the crystal's structure and ground state.", "r²SCAN puts Cu's and Ag's filled d levels too high, so such a compound's gap is typically 0.6 to 1.1 eV too narrow, and can close.", "With spin–orbit coupling a gap in r²SCAN is usually too narrow, so it needn't be nearer the real one than the gap without."], "caution": "Some of these results are doubtful; see the notes after them.", "structure": {"cell": {"a": 5.835, "b": 5.831, "c": 11.495}, "sites": [["Cu", "4c", 0, 0.25, 0.1362], ["Al", "4c", 0, 0.25, 0.6341], ["Te", "4b", 0.25, 0.0091, 0], ["Se", "4a", 0.7447, 0, 0.25]], "relaxed_in": "r²SCAN", "starting_structure": "a calculated one from the Open Quantum Materials Database"}, "values": {"filled_shells": {"Cu 3d": {"electrons_per_atom": 9.8, "centre_eV": -1.77, "lower_mark_eV": -3.3, "upper_mark_eV": -0.8}, "Al 3p": {"electrons_per_atom": 1.7, "centre_eV": null, "lower_mark_eV": null, "upper_mark_eV": -1.8}, "Te 5s": {"electrons_per_atom": 1.7, "centre_eV": -11.71, "lower_mark_eV": -12.0, "upper_mark_eV": -7.9}, "Te 5p": {"electrons_per_atom": 4.5, "centre_eV": -3.15, "lower_mark_eV": -5.6, "upper_mark_eV": -0.6}, "Se 4p": {"electrons_per_atom": 4.7, "centre_eV": -3.87, "lower_mark_eV": -6.0, "upper_mark_eV": -1.2}}, "shares_within_0.3_eV_of_the_valence_band_top_percent": {"Cu 3d": 42, "Te 5p": 35, "Se 4p": 17, "Al 3p": 2, "Te 5s": 1, "the rest": 4}, "shares_within_0.3_eV_of_the_conduction_band_bottom_percent": {"Al 3p": 25, "Se 4p": 9, "Cu 3d": 3, "Te 5s": 2, "Te 5p": 2, "the rest": 60}, "shares_of_the_highest_filled_state_percent": {"Cu 3d": 38, "Te 5p": 36, "Se 4p": 19, "Te 5s": 2, "Al 3p": 1, "the rest": 3}, "shares_of_the_lowest_empty_state_percent": {"Al 3p": 22, "Se 4p": 5, "Te 5s": 4, "Cu 3d": 2, "the rest": 68}}, "ground_state": {"method": "r²SCAN", "program": "our DFT code", "energy_above_hull_meV_per_atom": 26, "magnetic_order": "none"}, "notes_on_the_results": {"notes": ["Part of Al 3p lies far down, among the s bands, which pull its lower mark down to −13.3 eV, and can pull its centre too, which comes out at −5.84 eV, so neither is given as a value.", "The rest of the states lies in shells that aren't named, such as most elements' outer s, or in no orbital, as between the atoms. At the conduction-band bottom it is so large that the named shells are a poor description. Most metals' empty p shells aren't projected on, so their neighbours' counts and shares take in part of that weight."]}, "run_times": {"this_property": ["Our DFT code, r²SCAN single point with density of states (8 atoms, 5×5×5 k-mesh, 11×11×11 k-mesh for the density of states): 28 s on 16 vCPUs (AMD EPYC)."]}}